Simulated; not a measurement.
{"formula": "Fe14CoAl", "space_group": "Cmmm", "property": "surface energy and work function", "of": {"face": "(0 0 1)", "terminations": ["Fe2CoAl, with 4 Fe at 2.02 Å beneath it as cut", "4 Fe, with 4 Fe at 2.02 Å and 4 Fe at 4.03 Å beneath it as cut"]}, "method": {"name": "r²SCAN on a slab", "program": "dft", "known_error": "In our r²SCAN tests on four faces of Fe and Ni, work functions were 0.25 to 1.0 eV too low, and Fe's mean surface energy matched measurement; other magnets' are untested."}, "notes": ["The slab was started in the crystal's magnetic order, and no other was tried at the face.", "The surface stress is rough: in our test on one face of a metal, it went from 0.8 to 1.9 N/m with the mesh and the thickness.", "The moments are sizes, for each element's outermost atoms, however deep those lie. Each is within a sphere whose radius is about 0.4 of its atom's shortest bond, so a change in that bond at the face changes the value by that alone.", "The slab's two sides differ, so its energy and stress are their means, and any pair of numbers is in the order of the terminations.", "The slab is bare and stoichiometric. A learned potential (PET-OMat) chose its cut and starting positions, from which r²SCAN relaxed it, with its middle held. A reconstruction may have been missed, and no other thickness was tried.", "The remaining notes are on the crystal's structure and ground state.", "r²SCAN puts the magnetic metals Cr, Fe and Co too low in energy beside many of their compounds, so one that has been made can seem unstable, most of all where that element is among its competing phases.", "r²SCAN can give a metal moments that are too large, or that the real one lacks, and can choose the wrong order."], "values": {"mean_surface_energy_J_per_m2": 2.43, "work_function_eV": [4.73, 4.87], "mean_tensile_surface_stress_averaged_over_directions_N_per_m": 1.7, "outer_atoms_move_out_from_slab_middle_A": [{"Fe": -0.11, "Co": -0.04, "Al": 0.19}, {"Fe": -0.02}], "moment_within_spheres_of_topmost_atoms_μB": [{"Fe": 2.83, "Co": 2.0}, {"Fe": 2.95, "Co": 1.95}], "their_moment_within_spheres_in_the_crystal_μB": [{"Fe": 2.73, "Co": 1.95}, {"Fe": 2.75, "Co": 1.95}]}, "structure": {"cell": {"a": 5.775, "b": 8.08, "c": 8.069}, "sites": [["Fe", "2a", 0, 0, 0], ["Fe", "2b", 0.5, 0, 0], ["Fe", "4e", 0.25, 0.25, 0], ["Fe", "4f", 0.25, 0.25, 0.5], ["Fe", "8n", 0, 0.2452, 0.2513], ["Fe", "8o", 0.2583, 0, 0.2485], ["Co", "2c", 0.5, 0, 0.5], ["Al", "2d", 0, 0, 0.5]], "relaxed_in": "r²SCAN", "starting_structure": "a calculated one from the Alexandria database", "slab": {"atoms": 32, "thickness_A": 16.1, "surface_cell": {"a": 4.97, "b": 4.97, "gamma": 108.9}}}, "ground_state": {"method": "r²SCAN", "program": "dft", "energy_above_hull_meV_per_atom": 11, "magnetic_order": "ferromagnetic"}, "notes_on_the_results": {"notes": ["The cut breaks 34.3 Fe–Fe (2.47 to 2.86 Å), 17.1 Fe–Al (2.52 to 2.82 Å) and 17.1 Fe–Co (2.46 to 2.88 Å) bonds per nm², for the two new faces together."]}, "run_times": {"this_property": ["The learned potential PET-OMat, first guess at the structure, which DFT may not use (16 atoms): 9 s on 4 vCPUs (AMD EPYC).", "The learned potential PET-OMat, screening and relaxations of candidate slabs, 3 runs (at most 96 atoms): from 32 s (1 face) to 86 s (12 faces) on 16 vCPUs (AMD EPYC), summing to 3.0 min.", "r²SCAN relaxation in a fixed cell, 3 runs (spin-polarised, cell with vacuum, 5 steps): from 89 s (32 atoms, 64 k-points) to 5.8 min (48 atoms, 32 k-points) on 16 vCPUs (AMD EPYC), summing to 11 min.", "r²SCAN single point, 6 runs (spin-polarised): from 57 s (16 atoms, 1,089 k-points) to 5.9 min (48 atoms, 66 k-points, cell with vacuum) on 16 vCPUs, summing to 18 min.", "Together these used 8.7 vCPU-hours.", "These runs were for 3 cuts of its faces together."]}}